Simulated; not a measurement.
{"formula": "Cs3As", "space_group": "P6_3cm", "property": "relaxed structure and ground state", "method": {"name": "PBE", "program": "dft", "in_general": "The crystal is relaxed with density functional theory in a plane-wave PAW code, using PBE, a GGA functional, with spin. DFT starts from a learned potential's guess (PET-MAD or PET-OMat) where that lies near the starting structure, and from the starting structure too where the guess goes far. A few collinear magnetic orders are tried wherever a moment survives, and the relaxation keeps the starting symmetry unless such an order lowers it. All this is at 0 K, for perfectly ordered crystals, without zero-point energy, spin–orbit coupling, a Hubbard U or long-range dispersion forces."}, "structure": {"cell": {"a": 11.067, "c": 11.411}, "sites": [["Cs", "2a", 0, 0, 0], ["Cs", "4b", "1/3", "2/3", 0.1127], ["Cs", "6c", 0.2874, 0, 0.2372], ["Cs", "6c", 0.3736, 0, 0.9024], ["As", "6c", 0.3271, 0, 0.5704]], "relaxed_in": "PBE", "starting_structure": "a measured one from the Crystallography Open Database", "before_relaxation": {"space_group": "P6_3cm", "cell": {"a": 10.783, "c": 11.147}, "sites": [["Cs", "2a", 0, 0, 0], ["Cs", "4b", "1/3", "2/3", 0.1258], ["Cs", "6c", 0.2957, 0, 0.2427], ["Cs", "6c", 0.3669, 0, 0.9112], ["As", "6c", 0.3284, 0, 0.5773]]}}, "values": {"volume_Å3_per_atom": 50.44, "density_g_per_cm3": 3.9, "formation_energy_eV_per_atom": -0.265, "band_gap_eV": 0.0, "magnetic_order": "none"}, "measured": ["Measured at an unlisted temperature: a = 10.783 Å and c = 11.147 Å (Hirt and Deiseroth, Zeitschrift für Kristallographie - New Crystal Structures 218, 6, 2003; COD 8100296). The relaxed volume is 7.8% larger. In the measured cell, the relaxed fractional coordinates put every atom within 0.10 Å of its measured place."], "notes_on_the_results": {"notes": ["Relaxed Cs₃As: space group P6_3cm, 24 atoms in the primitive cell, 50.44 Å³ per atom, 3.90 g/cm³", "Neighbours: Cs1 has 3 As at 3.71 Å [CsAs₃, with angles of 115°]. Cs2 has 3 As at 3.76 Å [CsAs₃, with angles of 118°]. Cs3 has 3 As (1 at 3.83 and 2 at 3.92 Å) [CsAs₃, with angles of 106 and 122°; 1 more As at 4.67 Å]. Cs4 has 4 As (1 at 3.82, 1 at 3.83 and 2 at 4.35 Å) and 7 Cs at 3.94 to 4.28 Å [CsAs₄ tetrahedron, uneven bonds, angles 92 to 128°]. As has 10 Cs at 3.71 to 4.35 Å.", "Formation energy: −0.265 eV per atom, from bcc Cs (space group Im-3m) and grey As (space group R-3m).", "Magnetism: no moments survive from a start with parallel spins.", "Band gap (PBE): none, as the valence and conduction bands overlap, by at least 0.07 eV. The density of states at the Fermi level, averaged over about 0.1 eV, is 0.07 per eV per atom."]}, "run_times": {"this_calculation": ["PBE single point, 2 runs (24 atoms): 55 s (18 k-points, spin-polarised) and 83 s (48 k-points, light settings) on 4 vCPUs.", "PBE single point (24 atoms, 48 k-points, spin-polarised, light settings): 28 s on 16 vCPUs (AMD EPYC).", "PBE relaxation, 2 runs (24 atoms): 21 s (5×5×5 k-mesh, 2 steps) and 32 s (4×4×4 k-mesh, 6 steps) on 16 vCPUs (AMD EPYC).", "PBE single point with band energies, 2 runs (24 atoms, 4×4×4 k-mesh): 18 s (bands at 12 k-points) and 27 s (bands at 28 k-points) on 16 vCPUs (AMD EPYC).", "Together these used 43 vCPU-minutes."]}}